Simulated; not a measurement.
{"formula": "Mg2Pd3P2", "space_group": "C2/m", "property": "Bader charges", "method": {"name": "r²SCAN, with Bader's analysis of the density", "program": "our DFT code", "known_error": "In our tests on over 100 crystals, our DFT code's and VASP's mean charges of an element differed by 0.01 e in the median, and by about 0.3 e at most, in perchlorates, where our DFT code's match a calculation with all the electrons."}, "notes": ["Sites are numbered by element in the order of the structure's list, and are given only where an element's atoms differ by 0.05 e or more.", "A Bader charge is not an oxidation state: in a salt it's usually smaller, and in an alloy it also counts how the atoms share the space.", "Our own script averages the atoms' charges, and gives any maximum of the density on a bond between two like atoms of a non-metal or metalloid to those atoms.", "Electrons between the atoms, as in an electride, count as an atom's unless the density has a maximum there."], "values": {"mean_charges_e": {"Mg": 1.64, "Pd": -0.56, "P": -0.8}, "charges_of_unlike_sites_e": {"Pd1": -0.41, "Pd2": -0.64}, "mean_basin_volumes_Å3": {"Mg": 6.0, "Pd": 19.5, "P": 20.1}}, "structure": {"cell": {"a": 9.968, "b": 3.676, "c": 6.651, "beta": 114.83}, "sites": [["Mg", "4i", 0.3866, 0, 0.2369], ["Pd", "2a", 0, 0, 0], ["Pd", "4i", 0.1296, 0, 0.4574], ["P", "4i", 0.3385, 0, 0.7968]], "relaxed_in": "r²SCAN", "starting_structure": "a calculated one from the Alexandria database"}, "ground_state": {"method": "r²SCAN", "program": "our DFT code", "energy_above_hull_meV_per_atom": 81, "magnetic_order": "none"}, "run_times": {"this_property": ["Our DFT code, r²SCAN single point with Bader charges (7 atoms, 864 k-points): 10 s on 16 vCPUs (Intel Xeon)."]}}